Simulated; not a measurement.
{"formula": "VCoSn", "space_group": "F-43m", "property": "Seebeck coefficient against doping and temperature", "of": {"carriers": "electrons"}, "method": {"name": "Boltzmann equation at a constant relaxation time, on r²SCAN's bands with spin–orbit coupling", "program": "The DFT code and BoltzTraP2 26.3.1", "known_error": "In our tests on 18 doped crystals with gaps under 1 eV in r²SCAN, it missed 76 measured coefficients by 24 μV/K in the median, and nine in ten by under 100."}, "notes": ["BoltzTraP2 interpolated the bands from 169 k-points that symmetry leaves distinct, and misses further points near the edges by about 1 meV.", "Each mass is that of one parabolic band with as many electrons and the same conductivity or Seebeck coefficient. Those are of the electrons alone, and count the undoped crystal's own among them.", "While one sign of carrier conducts, the coefficient depends on how the relaxation time changes with energy, and not on its length. The second set of values has scattering in proportion to the density of states, which in doped crystals missed measurements by more, nearly always falling short, and sometimes had the wrong sign.", "Doping only moves the Fermi level in the static crystal's bands, which is crude at 10²¹ per cm³. Phonon drag and polarons are left out, and whether the crystal can be so doped or so heated isn't calculated.", "The remaining notes are on the crystal's structure and ground state.", "r²SCAN puts the magnetic metals Cr, Fe and Co too low in energy beside many of their compounds, so one that has been made can seem unstable, most of all where that element is among its competing phases.", "In an intermetallic compound, boride, carbide or silicide of a transition metal, the gap in r²SCAN can be too wide as well as too narrow."], "caution": "Some of these results are doubtful; see the notes after them.", "structure": {"cell": {"a": 5.762}, "sites": [["V", "4a", 0, 0, 0], ["Co", "4c", 0.25, 0.25, 0.25], ["Sn", "4b", 0.5, 0.5, 0.5]], "relaxed_in": "r²SCAN", "starting_structure": "a calculated one from the Alexandria database"}, "values": {"net_doping_per_cm3": [1e+18, 1e+19, 1e+20, 1e+21], "seebeck_coefficient_microvolt_per_K": {"300 K": [-537, -340, -161, -57], "600 K": [-643, -463, -273, -133], "900 K": [-61, -356, -370, -204]}, "seebeck_coefficient_with_scattering_by_density_of_states_microvolt_per_K": {"300 K": [-470, -275, -101, 24], "600 K": [-571, -376, -184, -21], "900 K": [-423, -422, -265, -84]}, "conductivity_over_relaxation_time_1e18_per_ohm_m_s": {"300 K": [0.047, 0.47, 4.4, 26], "600 K": [0.032, 0.31, 2.9, 19], "900 K": [0.17, 0.24, 1.6, 13]}, "undoped_seebeck_coefficient_microvolt_per_K": {"600 K": -213, "900 K": -10}, "undoped_seebeck_coefficient_with_scattering_by_density_of_states_microvolt_per_K": {"600 K": -671, "900 K": -417}, "undoped_conductivity_over_relaxation_time_1e18_per_ohm_m_s": {"600 K": 0.0062, "900 K": 0.17}, "undoped_carriers_of_each_sign_per_cm3": {"600 K": 1.3e+17, "900 K": 5.7e+18}, "fermi_level_above_the_conduction_band_bottom_eV": {"300 K": [-0.1, -0.04, 0.04, 0.18], "600 K": [-0.27, -0.15, -0.02, 0.13], "900 K": [-0.36, -0.3, -0.14, 0.05]}, "conductivity_mass_in_electron_masses": {"300 K": [0.59, 0.6, 0.64, 1.1], "600 K": [0.91, 0.91, 0.97, 1.5], "900 K": [1.7, 1.7, 1.7, 2.2]}, "seebeck_mass_in_electron_masses": {"300 K": [1.4, 1.4, 1.5, 1.9], "600 K": [1.8, 1.8, 1.9, 2.6], "900 K": [2.8, 2.8, 2.8, 3.3]}, "highest_power_factor_over_relaxation_time_1e10_W_per_m_K2_s": {"300 K": 11, "600 K": 34, "900 K": 53}, "doping_at_that_power_factor_per_cm3": {"300 K": 1e+20, "600 K": 1e+21, "900 K": 1e+21}, "seebeck_coefficient_at_that_power_factor_microvolt_per_K": {"300 K": -141, "600 K": -133, "900 K": -204}, "gap_of_these_bands_eV": 0.85}, "ground_state": {"method": "r²SCAN", "program": "dft", "energy_above_hull_meV_per_atom": 11, "magnetic_order": "none"}, "notes_on_the_results": {"notes": ["The undoped crystal's own electrons and holes change the coefficient by 10 μV/K or more up to 10¹⁸ per cm³ at 600 K and up to 10¹⁹ at 900 K, and the second set's often at heavier doping and lower temperature too. Those values hang on the gap, and on giving electrons and holes the same relaxation time.", "The bands have a gap of 0.85 eV, against a gap of 0.86 eV without spin–orbit coupling.", "Within 0.3 eV of their bottom, the conduction bands have minima at X (3 valleys) and at X (3 valleys, 0.21 eV higher). Valleys with a barrier of under 15 meV between them count as one.", "The undoped values hang on the gap, and the coefficient above all on the assumption that electrons and holes have the same relaxation time. At 300 K the gap is too wide for the sums to give them.", "The highest power factor is sought among the dopings of 10¹⁷ to 10²¹ per cm³ that give the coefficient the carriers' own sign, and leave the Fermi level within 0.5 eV of the gap. At 600 and 900 K it is still rising at one of those limits."]}, "run_times": {"this_property": ["r²SCAN+SOC single point with band energies, 3 runs (3 atoms, 7×7×7 k-mesh): from 5 s (bands at 35 k-points) to 20 s (bands at 138 k-points) on 4 vCPUs, summing to 35 s.", "BoltzTraP2, band interpolation and Boltzmann transport (3 atoms, 16 bands, 169 irreducible k-points): 19 s on 4 vCPUs (Intel Xeon).", "BoltzTraP2, band interpolation and search for valleys (3 atoms, 16 bands, 169 irreducible k-points): 7 s on 4 vCPUs (Intel Xeon).", "Together these used 4.1 vCPU-minutes."]}}